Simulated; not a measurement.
{"formula": "Ca2ScInO", "space_group": "P4/mmm", "property": "optical response and colour of a metal", "method": {"name": "r²SCAN", "program": "dft", "known_error": "In our tests on 21 metals, its reflectance near 633 nm missed the measured one by 4 percentage points in the median, but by 19 to 28 in copper, TiN and AuAl₂, and in an earlier test by 38 in VN."}, "notes": ["The spectrum is that of independent particles, without local fields or spin–orbit coupling. The free electrons' damping isn't calculated, but taken as 0.1 eV. The transitions between bands are smeared by 0.1 eV, and their lifetimes, which would smooth peaks and dips, are left out.", "A reflectance is a flat surface's at normal incidence, and the colour is that of its mirror reflection in daylight. They and ε are means over polarisations. The film is free-standing and has that mean ε, and the sunlight is AM1.5G. The sphere is far smaller than the wavelength, and a value for a range is a mean over photon energy."], "caution": "Some of these results are doubtful; see the notes after them.", "values": {"unscreened_plasma_energy_of_free_electrons_eV": null, "polarisation_of_plasmon_and_onset": "none, as they are those of the mean ε", "lowest_plasmon_eV": null, "interband_onset_eV": null, "reflectance_percent": {"450 nm": 41, "550 nm": 48, "633 nm": 53, "650 nm": 53}, "permittivity_at_633_nm": {"ε1": 1.0, "ε2": 19}, "interband_ε2": {"0.5 eV": 22, "0.75 eV": 21, "1 eV": 18, "1.25 eV": 18, "1.5 eV": 18, "2 eV": 18, "3 eV": 9.0, "5 eV": 5.4}, "colour_CIELAB": {"L*": 75, "a*": 1, "b*": 7, "C*": 7}, "sunlight_absorbed_by_an_opaque_piece_percent": 53, "daylight_through_a_10_nm_film_percent": 30, "width_of_hyperbolic_range_eV": 0.0, "absorption_of_a_small_sphere_in_water_um2_per_um3": {"400 to 700 nm": 21, "700 to 1350 nm": 4.9}, "mean_interband_ε2_from_800_to_2500_nm": 19}, "structure": {"cell": {"a": 4.763, "c": 4.58}, "sites": [["Ca", "2e", 0, 0.5, 0.5], ["Sc", "1a", 0, 0, 0], ["In", "1c", 0.5, 0.5, 0], ["O", "1b", 0, 0, 0.5]], "relaxed_in": "r²SCAN", "starting_structure": "a calculated one from the Alexandria database"}, "ground_state": {"method": "r²SCAN", "program": "dft", "energy_above_hull_meV_per_atom": 43, "magnetic_order": "none"}, "notes_on_the_results": {"notes": ["In this method it is a semimetal, whose few free carriers depend on how the Fermi level is smeared. Their plasma energy comes out about 0.9 eV (1.0 across c and 0.8 along c), which is too rough to count as a value, and the plasmon gets none either.", "Up to 8 eV, the mean ε₂ of the transitions between bands has a local peak of 21 at 1.8 eV. It is already over 1 at 0.3 eV, the lowest energy that is looked at, so no onset is given.", "At 633 nm, by axis, ε is 3.6 + 23i across c and −4.2 + 11i along c.", "Between 0.5 and 5 eV, a small sphere of it in water absorbs with its most prominent peak at 3.27 eV, where its cross-section for each volume is 43 μm² per μm³ and ε is −2.2 + 6.6i for the polarisation that absorbs most. By 5 eV that cross-section has risen further, to 95. The sphere's plasmon needs ε₁ near −3.5 and a small ε₂.", "From 2.18 eV to 6.69 eV, ε₁ is negative for one polarisation and positive for another, and that is the widest of several such stretches. But to count as hyperbolic it has to be larger in size than ε₂ in both, and no such range is 0.05 eV wide. Within that stretch it comes nearest at 3.84 eV, where ε is −3.5 + 6.3i across c and 2.0 + 3.4i along c.", "The remaining notes are on the crystal's structure and ground state.", "The ground state's bands, in r²SCAN, touch or overlap only slightly, and that functional can close a real gap."]}, "run_times": {"this_property": ["r²SCAN single point with independent-particle optics (5 atoms, 588 k-points, 294-point k-mesh for the optics, 72 bands, k·p interpolation between the k-points): 27 s on 4 vCPUs (AMD EPYC)."]}}